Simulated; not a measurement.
{"property": "migration barrier of a dopant or an impurity", "host": "Mo", "host_structure": "bcc", "guest": "Au", "defect": "Au on a site of Mo, paired with a vacancy of Mo", "definition": "The highest point of the lowest path that was found on which the guest can travel without end in at least one direction, counted from the defect's lowest form (a form is a relaxed local minimum). As for diffusion in equilibrium, the path needn't pass through that form, though a guest that starts there has to get out of it first. Only paths on which the vacancy stays within 4.5 Å of the guest's site count, so the path has any way that the vacancy needs round the guest as well as their exchange. It leaves out the energy to form the vacancy.", "method": "Plane-wave PAW DFT in our DFT code, on the host's r²SCAN lattice, with the supercell fixed and all atoms free. Forms were relaxed from many starts and joined by climbing-image elastic bands, in r²SCAN at 420 eV, in 128 sites with 2×2×2 k-points. In all it took 11 relaxations and 11 bands in r²SCAN. r²SCAN's barrier is from single points on the deciding structures, at 520 eV with 4×4×4 k-points. It has no spin polarisation. There is no zero-point, thermal, spin–orbit or added dispersion term.", "known_errors": "r²SCAN missed 10 measured activation energies of solutes in Cu and Al by 0.23 eV on average (at worst 0.56 too low). No other host was checked. The search can miss a lower form or path. A second one, with other random starts and twice the effort, moved 3 of 97 barriers by over 0.1 eV. VASP, on the same structures, came within 0.02 eV of 18 r²SCAN barriers of closed-shell defects in hosts with a gap, on average, and 0.11 at worst.", "migration_barrier_eV": {"r2SCAN": 1.52}, "r2SCAN_barrier_is_for_travel": "in all three dimensions", "highest_hop_in_which_the_guest_moves": {"top_over_the_lowest_form_eV": {"r2SCAN": 0.69}, "top_over_its_own_lower_end_in_r2SCAN_as_relaxed_eV": 0.64}, "diffusion_by_thermal_vacancies": {"about": "The activation energy is the formation energy, less the binding (positive if they attract), plus the migration barrier, all in r²SCAN.", "r2SCAN_vacancy_formation_eV": 3.07, "r2SCAN_binding_of_the_lowest_pair_eV": 0.7, "r2SCAN_activation_energy_eV": 3.89}, "directions": {"about": "These are r²SCAN's as relaxed, and those by extent count from form A. Directions and planes are in the conventional cell, and stand for their equivalents, which together may span more dimensions than one path does. All but the lowest had a lighter search, and so are upper bounds.", "r2SCAN_barriers_by_extent_of_travel_eV": {"in all three dimensions": 1.44}}, "path": {"about": "Structures and energies here are r²SCAN's as relaxed, before the final single points, and energies count from form A. A letter stands for all of a form's copies by symmetry, and a hop may be taken either way. Up to five of the lowest forms are listed, with those on the path. Other atoms than those named may lie well off their sites.", "forms": {"A": {"r2SCAN_energy_eV": 0.0, "is": "Au on a site of Mo, with a site of Mo empty 2.7 Å from its own. Nearest to the guest are 10 Mo at 2.73 to 3.02 Å and 3 Mo at 3.29 Å."}, "B": {"r2SCAN_energy_eV": 0.57, "is": "Au on a site of Mo, with a site of Mo empty 3.1 Å from its own. Nearest to the guest are 8 Mo at 2.77 to 2.83 Å and 5 Mo at 3.09 to 3.19 Å."}, "C": {"r2SCAN_energy_eV": 0.63, "is": "Au on a site of Mo, with a site of Mo empty 4.5 Å from its own. Nearest to the guest are 8 Mo at 2.79 to 2.81 Å and 6 Mo at 3.09 to 3.13 Å."}}, "hops": [{"hop": 1, "between": ["A", "C"], "largest_moves": "Mo by 2.7 Å", "r2SCAN_energies_along_it_eV": [0.0, 0.47, 1.32, 1.41, 1.44, 1.33, 0.9, 0.63], "is_the_highest": true}, {"hop": 2, "between": ["A", "A"], "largest_moves": "Au by 2.2 Å", "r2SCAN_energies_along_it_eV": [0.0, 0.28, 0.64, 0.46, 0.12, 0.0]}], "a_sequence_of_hops_that_repeats": [1, 1, 2], "at_the_highest_saddle": "Nearest to the guest are 11 Mo at 2.72 to 3.02 Å and 3 Mo at 3.30 Å."}, "r2SCAN_as_relaxed_by_sites_in_the_supercell_eV": {"128": 1.44}, "structures": {"about": "The cells are the host's r²SCAN ones. The atoms are those within 4.5 Å of the guest, in Å from it, as r²SCAN relaxed them. The saddle needn't lie beside the lowest form.", "space_group": "Im-3m (229)", "conventional_cell_ang": [[3.151, 0.0, 0.0], [0.0, 3.151, 0.0], [0.0, 0.0, 3.151]], "supercell_ang": [[0.0, 12.605, 0.0], [12.605, 0.0, 0.0], [0.0, 0.0, -12.605]], "lowest_form": ["Au 0.00 0.00 0.00", "Mo -1.79 1.46 -1.46", "Mo 1.46 1.46 1.79", "Mo 1.46 -1.79 -1.46", "Mo -1.75 1.43 1.75", "Mo 1.43 -1.75 1.75", "Mo -1.75 -1.75 -1.43", "Mo 2.94 -0.14 0.14", "Mo -0.14 2.94 0.14", "Mo -0.14 -0.14 -2.94", "Mo -1.74 -1.74 1.74", "Mo -0.16 -0.16 3.29", "Mo -0.16 -3.29 0.16", "Mo -3.29 -0.16 0.16", "Mo 2.98 2.98 0.16", "Mo 2.98 -0.17 -2.98", "Mo -0.17 2.98 -2.98", "Mo 2.99 -3.32 0.16", "Mo 2.99 -0.16 3.32", "Mo -0.16 -3.32 -2.99", "Mo -0.16 2.99 3.32", "Mo -3.32 -0.16 -2.99", "Mo -3.32 2.99 0.16"], "highest_saddle": ["Au 0.00 0.00 0.00", "Mo -1.80 1.45 -1.44", "Mo 1.45 -1.80 -1.44", "Mo 1.43 1.43 1.83", "Mo -1.76 -1.76 -1.41", "Mo -1.78 1.41 1.77", "Mo 1.41 -1.78 1.77", "Mo 1.99 1.99 -0.84", "Mo -0.15 -0.15 -2.93", "Mo -0.23 2.98 0.19", "Mo 2.98 -0.23 0.19", "Mo -1.74 -1.74 1.74", "Mo -0.17 -0.17 3.29", "Mo -0.17 -3.30 0.17", "Mo -3.30 -0.17 0.17", "Mo 2.98 -0.17 -2.97", "Mo -0.17 2.98 -2.97", "Mo -0.16 -3.33 -2.98", "Mo -3.33 -0.16 -2.98", "Mo -0.17 2.98 3.33", "Mo 2.98 -0.17 3.33", "Mo -3.36 2.99 0.16", "Mo 2.99 -3.36 0.16"]}, "warnings_in_any_run_including_those_set_aside": {"cutoff_below_recommended": "The cutoff of 420 eV is below the recommended 500 eV."}, "run_times": ["a stretch of the search, which is many r²SCAN relaxations and elastic bands, in our DFT code, 2 runs (127 atoms): 947 to 6,623 s each on 32 vCPUs (AMD EPYC).", "r²SCAN single point, at the higher cutoff and on the finer mesh, in our DFT code, 3 runs (127 atoms): 284 to 328 s each on 16 vCPUs (AMD EPYC).", "r²SCAN single point, at the higher cutoff and on the finer mesh, in our DFT code, 3 runs (127 atoms): 530 to 572 s each on 32 vCPUs (AMD EPYC).", "r²SCAN relaxation and single point of a cell without the pair, in our DFT code, 3 runs (127 to 128 atoms): 394 to 460 s each on 16 vCPUs (AMD EPYC).", "r²SCAN relaxation and single point of a cell without the pair, in our DFT code, 3 runs (127 to 128 atoms): 544 to 641 s each on 32 vCPUs (AMD EPYC)."]}